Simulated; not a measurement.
{"formula": "BiSc(BO3)2", "space_group": "R-3", "property": "point defect", "of": {"defect": "Sc vacancy"}, "method": {"name": "HSE06 supercell at one k-point, with the atoms held where r²SCAN left them after a search in PBEsol, and corrected for its size", "program": "VASP 6.6.1, with our DFT code for the band gap and the permittivities, and pydefect 0.10.1 for the correction"}, "notes": ["Charges from +1 to −3 were calculated, in a supercell of 80 atoms whose images lie 9.9 Å apart. There, at one mean-value k-point, away from Γ, VASP relaxed 24 defect structures with PBEsol, and then, with r²SCAN, the best at each charge that the defect held. A relaxation stops, often at its first step in the second functional, once it is predicted to gain under 4 meV more in the first or 8 meV in the second, and that gain is counted. One that runs out of steps may have up to 50 meV left. The size correction (after Kumagai and Oba) uses a static permittivity of 19 to 22 by axis.", "At a charge of −1 or above, the vacancy's holes can bond the anions around it in many ways. So further starting structures brought those anions together, or moved one towards the empty site. The most promising new structures, if any, were also relaxed in r²SCAN, and count where it finds them clearly lower. A still lower one isn't ruled out.", "Only the nearest neighbours are listed, so longer bonds may be left out.", "In such a compound of Bi, HSE06's gap may be too wide as well as too narrow, and the levels' depths err with it.", "The remaining notes are on the crystal's structure and ground state.", "With spin–orbit coupling a gap in r²SCAN is usually too narrow, so it needn't be nearer the real one than the gap without."], "caution": "Some of these results are doubtful; see the notes after them.", "structure": {"cell": {"a": 4.949, "c": 16.133}, "sites": [["Bi", "3a", 0, 0, 0], ["Sc", "3b", 0, 0, 0.5], ["B", "6c", 0, 0, 0.2438], ["O", "18f", 0.0341, 0.2937, 0.2448]], "relaxed_in": "r²SCAN", "starting_structure": "a calculated one, made by putting other elements into a structure from the Materials Project or the Crystallography Open Database and relaxing it with the learned potential PET-OMat"}, "values": {"host_band_gap_eV": 5.13, "stable_charges": null, "transition_levels": [{"charges": "+1/-1", "above_valence_band_eV": null, "below_conduction_band_eV": null}, {"charges": "-1/-3", "above_valence_band_eV": null, "below_conduction_band_eV": null}]}, "ground_state": {"method": "r²SCAN", "program": "our DFT code", "energy_above_hull_meV_per_atom": 0, "magnetic_order": "none"}, "notes_on_the_results": {"notes": ["VASP then ran HSE06 on four of the defect's structures and on the perfect cell, with the atoms held. Those are the states that were stable in r²SCAN or might become so, and the hybrid hasn't tested any other charge. The valence-band top is the perfect cell's highest level, moved by r²SCAN's step from its k-point to the true top, and the gap of 5.1 eV is HSE06's by our DFT code. These values leave out spin–orbit coupling, which narrows the ground state's gap by 0.79 eV.", "As the Fermi level rises through the gap, the defect's charge seems to go from +1 to −1, then −3. (+1/−1) isn't settled, and came out 0.94 eV above the valence-band top and 4.19 eV below the conduction-band bottom. It takes more than one electron at once (negative U), and there the charge 0 lies 0.20 eV higher. (−1/−3) isn't settled: at a charge of −2, the search for a trapped hole found only one that has at most a quarter of its orbital on any one atom, and whose depth this method can't give. Such a carrier can still be a small polaron that one atom shares with its neighbours. By r²SCAN or r²SCAN+rVV10, with the self-interaction taken out, most that we examined had over two thirds of their orbital on seven atoms. Whatever that state's energy, the charges −1 and −3 cross 0.99 eV above the valence-band top and 4.14 eV below the conduction-band bottom. The charge of −1 may not be stable at all, since the state at a charge of −2 may lie lower.", "Counting from the valence-band top, the study from r²SCAN's energies, in the same gap, has (+1/−1) at 0.82 eV; (−1/−3) unsettled at 0.93 eV. Not all of that study's levels are settled.", "At a charge of −3, its 6 nearest O (at first 2.11 Å away) move about 0.3 Å outwards. At a charge of −1, one O atom nearby moves 1.6 Å, and then has 1 B at 1.42 Å and 1 O at 1.46 Å, while 2 other O atoms move 0.8 to 1.2 Å. At a charge of +1, one O atom nearby moves 1.8 Å towards the site, and then has 2 O at 1.43 to 1.48 Å.", "At a charge of 0, HSE06 leaves a force of 1.3 eV/Å, net of any in the perfect cell, on an atom of a localised state that misses being stable by 0.20 eV, so that state might gain up to some tenths of an eV by relaxing.", "The remaining notes are on the crystal's structure and ground state.", "Without spin–orbit coupling, a wide gap in r²SCAN of an oxide of Bi is typically within about 10% of the measured edge of absorption."], "on_the_method": {"known_error": "This sort of defect wasn't checked systematically, but donors' levels deeper than 0.1 eV were 0.3 eV from measured ones on average, and anion vacancies' 0.5 eV."}}, "run_times": {"this_property": ["Our DFT code, r²SCAN single point (10 atoms, 98 k-points): 6 s on 4 vCPUs (AMD EPYC).", "Our DFT code, HSE06 single point with band energies (10 atoms, 4×4×4 k-mesh, bands at 2 k-points): 20 s on 16 vCPUs (AMD EPYC).", "Our DFT code, r²SCAN single point with band energies (10 atoms, 196 k-points, bands at 4 k-points): 7 s on 4 vCPUs (AMD EPYC).", "Our DFT code, r²SCAN DFPT Γ-point phonons, permittivity and Born charges with their ground state (10 atoms, 98 k-points, further k-points of its own for the field's response): 19 s on 16 vCPUs (AMD EPYC).", "pydefect, finite-size charge corrections, 36 runs: 2 to 4 s each on 4 vCPUs, summing to 92 s.", "Its runs, timed or not, include those on the perfect crystal, and the semilocal search for the defect's structures."]}}